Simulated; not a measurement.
{"formula": "Nb5Ir", "space_group": "Cmmm", "property": "plasma frequency and Fermi velocity", "method": {"name": "r²SCAN", "program": "The DFT code and BoltzTraP2 26.3.1", "known_error": "In our tests on 28 metals, its plasma frequencies missed the measured ones by 13% in the median and were mostly too high, most of all in the magnets Fe and FeSn, at 1.7 and 2.6 times the measured."}, "notes": ["BoltzTraP2 interpolated the bands from 808 irreducible k-points. The sums over the Fermi surface are at 300 K, without spin–orbit coupling. The plasma frequency is Drude's, unscreened. All electrons are taken to have one mean free path λ, which isn't calculated. Correlations that make electrons heavier are left out."], "structure": {"cell": {"a": 4.569, "b": 9.817, "c": 4.599}, "sites": [["Nb", "2a", 0, 0, 0], ["Nb", "4i", 0, 0.3351, 0], ["Nb", "4j", 0, 0.1638, 0.5], ["Ir", "2c", 0.5, 0, 0.5]], "relaxed_in": "r²SCAN", "starting_structure": "a calculated one from the Alexandria database"}, "values": {"plasma_frequency_eV": 5.56, "rms_fermi_velocity_1e5_m_per_s": 6.21, "resistivity_times_mean_free_path_1e-16_ohm_m2": 10.9, "lowest_plasma_frequency_eV": 4.53, "highest_plasma_frequency_eV": 6.3, "resistivity_times_mean_free_path_along_best_axis_1e-16_ohm_m2": 8.47, "resistivity_times_mean_free_path_along_worst_axis_1e-16_ohm_m2": 15.9}, "ground_state": {"method": "r²SCAN", "program": "dft", "energy_above_hull_meV_per_atom": 27, "magnetic_order": "none"}, "notes_on_the_results": {"notes": ["The plasma frequency is 6.30 eV along a, 5.70 along c and 4.53 along b, with a root mean square of 5.56. On their own k-mesh, these sums have 0.53 states per eV and atom at the Fermi level.", "The resistivity times λ is 8.47 × 10⁻¹⁶ Ω m² along a, 10.5 along c and 15.9 along b, with a harmonic mean of 10.9."]}, "run_times": {"this_property": ["r²SCAN single point with band energies (6 atoms, 480 k-points, bands at 125 k-points): 17 s on 4 vCPUs (AMD EPYC).", "r²SCAN single point with band energies, 4 runs (6 atoms, 480 k-points): from 6 s (bands at 320 k-points) to 8 s (bands at 808 k-points) on 16 vCPUs (AMD EPYC), summing to 29 s.", "BoltzTraP2, band interpolation and Boltzmann transport, 3 runs (6 atoms, 7 bands): from 10 s (125 irreducible k-points) to 14 s (808 irreducible k-points) on 4 vCPUs (Intel Xeon), summing to 35 s.", "Together these used 11 vCPU-minutes."]}}